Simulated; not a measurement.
{"formula": "Na2SrCeTe4", "space_group": "P2/m", "property": "Bader charges", "method": {"name": "r²SCAN+rVV10, with Bader's analysis of the density", "program": "our DFT code", "known_error": "In our tests on over 100 crystals, our DFT code's and VASP's mean charges of an element differed by 0.01 e in the median, and by about 0.3 e at most, in perchlorates, where our DFT code's match a calculation with all the electrons."}, "notes": ["Sites are numbered by element in the order of the structure's list, and are given only where an element's atoms differ by 0.05 e or more.", "A Bader charge is not an oxidation state: in a salt it's usually smaller, and in an alloy it also counts how the atoms share the space.", "Our own script averages the atoms' charges, and gives any maximum of the density on a bond between two like atoms of a non-metal or metalloid to those atoms.", "The values leave out spin–orbit coupling.", "The remaining notes are on the crystal's structure and ground state.", "r²SCAN leaves the 4f electron of trivalent Ce at the Fermi level, which can make an insulator a metal. A partly filled 4f shell has several states in r²SCAN, and a calculation can end in one that is up to 0.1 eV per atom above the lowest.", "Without spin–orbit coupling, a narrow gap in r²SCAN+rVV10 of a compound of Sb, Te, Hg or Tl can be too wide as well as too narrow.", "With spin–orbit coupling a gap in r²SCAN+rVV10 is usually too narrow, so it needn't be nearer the real one than the gap without."], "caution": "The crystal's structure or ground state is in some doubt; see the notes after the results.", "values": {"mean_charges_e": {"Na": 0.85, "Sr": 1.46, "Ce": 1.72, "Te": -1.22}, "charges_of_unlike_sites_e": {"Te1": -1.26, "Te2": -1.19}, "mean_basin_volumes_Å3": {"Na": 10.4, "Sr": 20.0, "Ce": 21.6, "Te": 51.3}}, "structure": {"cell": {"a": 7.798, "b": 4.583, "c": 7.937, "beta": 109.47}, "sites": [["Na", "1a", 0, 0, 0], ["Na", "1f", 0, 0.5, 0.5], ["Sr", "1e", 0.5, 0.5, 0], ["Ce", "1g", 0.5, 0, 0.5], ["Te", "2m", 0.2557, 0, 0.7324], ["Te", "2n", 0.2608, 0.5, 0.2689]], "relaxed_in": "r²SCAN+rVV10", "starting_structure": "a calculated one from the Alexandria database"}, "ground_state": {"method": "r²SCAN+rVV10", "program": "our DFT code", "energy_above_hull_meV_per_atom": 49, "magnetic_order": "none"}, "notes_on_the_results": {"notes": ["The remaining notes are on the crystal's structure and ground state.", "Its Ce comes out tetravalent, with no moment, which is doubtful in a compound without N, O, F or Cl: in our tests Ce was trivalent in all 30 such compounds that had a gap and a measured structure, though most of their formulas ask for that. So the real crystal, if it exists, may have moments on Ce, and then a narrower gap or none, whatever the method's usual error."]}, "run_times": {"this_property": ["Our DFT code, r²SCAN+rVV10 single point with Bader charges (8 atoms, 128 k-points): 68 s on 4 vCPUs (Intel Xeon)."]}}